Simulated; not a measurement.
{"fragment": "CH2CHCH", "formula": "C3H4", "covered_by": "I*, 3 in the cell, or 3.0 a nm²", "face": "RhAl(110)", "about": "Part of a network of reactions for the thermal atomic layer deposition of RhAl on itself. The slab was cut from the crystal at rev-vdW-DF2's lattice (a = 2.990 Å), and is 6.4 Å thick, with its lowest 50% of atoms held and Al and Rh outermost. In rev-vdW-DF2 it had the lowest surface energy of 8 endings of 5 low-index faces that aren't polar, each in its smallest cell, at chemical potentials midway between those of the film's equilibria with its two neighbouring solids. In rev-vdW-DF2's tests of this slab with Cl, CO and an adatom, a finer k-mesh than the energies' moved an energy of adsorption by up to 0.04 eV (2.3%), a wider cell (where the site was the same) by 0.009 eV (0.5%), and more held layers by 0.06 eV (3.7%), where the percentages are of those energies' mean size.", "method": "Plane-wave PAW DFT in our DFT code. rev-vdW-DF2 made the structures and vibrations, from starts that learned potentials proposed, and r²SCAN+rVV10, optB88-vdW and RPBE are single points on those structures. optB88-vdW is close kin to rev-vdW-DF2, so their agreement shows little. RPBE has no dispersion, so it binds large fragments too weakly, to the slab and to each other. A star marks what is adsorbed. Energies are electronic, with no zero-point energy unless they say so. PET-MAD ran with D3 dispersion. The slab is Al32Rh32, with its lowest 32 atoms held, in a cell of 1.01 nm² by 22.5 Å, with a dipole correction. Its k-mesh is 2×2 shifted for structures and 3×3 for energies, which are extrapolated from a Gaussian smearing of 0.2 eV. Each energy had a search for lower electronic states. rev-vdW-DF2's also tested for a magnet, and the other methods have spin only where it found one. In a bond or a structure the slab's atoms are marked (s) and the layer's (l), and z is from the slab's highest atom under the layer alone. Atoms count as bonded within 1.22 times the sum of their covalent radii plus 0.1 Å, and hollows of different stacking aren't told apart. Wavenumbers are with the slab held still, so by the reduced mass the stretch of a bond to one of its atoms is too low, by up to about half where that atom is much the lighter. The layer is held still too, so the stretch of a heavy atom's bond to one of its light atoms can be several times too low. The layer's copies are spectators, and whatever the equation names is added to them. Every structure has that same count, which stay whole on the slab but are arranged anew, and its energy is taken against the layer alone, as its own search arranged it, which needn't be the lowest way. What is added can squeeze the spectators into the rest of a small cell, which can cost more than on a wide face at this coverage. Only a metal atom that is added, bare or in a complex, may bond to spectators, and not if one of its ligands is their like. Any other bond to one counts as another species, and so as another step. Whether such a layer would form, or last at a process's temperature, isn't tested here.", "the_layer_alone_in_rev-vdW-DF2": {"copies_by_their_bonds": {"I to 1 Al and 2 Rh": 3}}, "known_errors": ["Against 9 binding energies of H, O and small molecules on Ru, Rh and Ir, derived from measurements, the mean absolute error was 0.33 eV (29% of the mean size) in rev-vdW-DF2, 0.49 (43%) in r²SCAN+rVV10, 0.33 (29%) in optB88-vdW and 0.29 (25%) in RPBE. In rev-vdW-DF2, all of them were too strong. RPBE's error is mostly that of NH₃ and two alkanes, which it binds too weakly or not at all. In rev-vdW-DF2, 7 differences between them of over 0.2 eV (0.61 on average) were 25% off, and 100% had the right sign. So rev-vdW-DF2 missed our pass mark (0.2 eV and 25%, with differences under 50% off and 85% right in sign). Trends between faces are barely tested. No measured case had a halogen, a precursor or a large ligand, or was on Mo or a compound.", "That check is of clean faces. Among spectators only two values were checked, water's binding among O on Ru and CO's barrier to burning among O on Rh (with 0.44 of a layer, against the measured 0.5), and the mean absolute error was 0.18 eV (20% of the mean size) in rev-vdW-DF2, 0.33 (37%) in r²SCAN+rVV10, 0.18 (21%) in optB88-vdW and 0.27 (30%) in RPBE. These are too few for a pass.", "A lower arrangement may exist. A fragment that is no step's reactant has seldom had such a start.", "Of 161 random states and tops on covered faces, a search twice as long from another seed found one lower by over 0.1 eV for 29 (18%), by 1.12 eV at most, and only a higher one for 25. It found one for 1 of the 2 that had none.", "In 14 random cases with no spin in the narrower cells, VASP's r²SCAN+rVV10 gave the saddles' heights over their two ends within 0.008 eV of this program's on average (1.0% of their mean size), and 0.04 eV at worst."], "search": "The learned potential PET-MAD relaxed 72 starts, and then 32 changes to the lowest. Some were set aside, as it bonded to a spectator (14 starts); it broke up (2 starts). Another learned potential relaxed the lowest again. DFT relaxed 5 of the proposed structures.", "reaction": "3 CH4(g) → CH2CHCH* + 4 H2(g)", "its_energy_eV": {"covered": {"rev-vdW-DF2": 3.08, "r²SCAN+rVV10": 3.38, "optB88-vdW": 3.08, "RPBE": 4.29, "range": "1.21 eV, 35% of their mean size (0.30 eV without RPBE)", "signs": "agree"}, "clean": {"rev-vdW-DF2": 3.22, "r²SCAN+rVV10": 3.45, "optB88-vdW": 3.27, "RPBE": 4.3}}, "rise_from_the_clean_face_eV": {"rev-vdW-DF2": -0.13, "r²SCAN+rVV10": -0.07, "optB88-vdW": -0.19, "RPBE": -0.01, "range": "0.18 eV, of values near zero (0.12 eV without RPBE)", "signs": "too near zero to tell"}, "in_rev-vdW-DF2": {"bonded": "C to 1 Al and 1 Rh; C to 1 Rh (×2)", "bonded_on_the_clean_face": "C to 1 Al and 1 Rh (×2); C to 1 Al", "bonds_to_the_slab_Å": {"C1–Al(s)": [2.0], "C1–Rh(s)": [2.25], "C3–Rh(s)": [2.34], "C5–Rh(s)": [2.19]}, "own_bonds_Å": {"C1–H2": 1.1, "C1–C3": 1.41, "C3–H4": 1.1, "C3–C5": 1.47, "C5–H6": 1.1, "C5–H7": 1.1}, "bader_charge_e": -0.91, "bader_charges_e": {"C1": -0.75, "H2": 0.0, "C3": -0.08, "H4": 0.04, "C5": -0.15, "H6": 0.03, "H7": 0.0}, "work_function_eV": {"the_layer_alone": 4.81, "with_it": 4.65}, "wavenumbers_cm-1": "101 148 266 353 433 443 530 642 794 867 942 983 1038 1144 1236 1374 1413 2944 2961 2974 3020", "to_the_nearest_spectators_Å": ["H7–I(l) 3.13", "H4–I(l) 3.75", "H6–I(l) 4.52"], "structure_Å": "C1 0.00 0.00 1.64; H2 0.23 0.94 2.17; C3 0.76 -1.12 2.04; H4 1.65 -0.98 2.67; C5 0.20 -2.48 1.96; H6 -0.80 -2.56 2.40; H7 0.86 -3.25 2.39; Al(s) -1.38 -0.24 0.21; Rh(s) 1.35 -0.42 -0.11; Rh(s) -0.35 -2.75 -0.14; I(l) 1.85 -6.21 2.22; I(l) 5.37 -1.32 2.24; I(l) -2.67 -6.67 2.22"}, "run_times": ["a search for a fragment's layers with the learned potential PET-MAD (74 atoms): 1,069 s on 16 vCPUs (AMD EPYC).", "anneals by molecular dynamics, and relaxations with a learned potential, and not DFT (67 atoms): 62 s on one shared H100.", "relaxations with a learned potential, and not DFT, 2 runs (67 to 74 atoms): 2 s each on one shared H100.", "rev-vdW-DF2 relaxation of a slab in our DFT code, 10 runs (67 to 74 atoms): 38 to 234 s each on 16 vCPUs (AMD EPYC, Intel Xeon).", "rev-vdW-DF2 single point on a slab in our DFT code, with a search for lower electronic states, 3 runs (67 to 74 atoms): 39 to 240 s each on 16 vCPUs (AMD EPYC, Intel Xeon).", "a search for a fragment's poses with the learned potential PET-MAD (71 atoms): 294 s on 16 vCPUs (AMD EPYC).", "a search for a fragment's poses among spectators with the learned potential PET-MAD (74 atoms): 387 s on 16 vCPUs (Intel Xeon).", "r²SCAN+rVV10 single point on a slab in our DFT code, with a search for lower electronic states, 2 runs (67 to 74 atoms): 119 to 389 s each on 16 vCPUs (AMD EPYC, Intel Xeon).", "optB88-vdW single point on a slab in our DFT code, with a search for lower electronic states, 2 runs (67 to 74 atoms): 44 to 90 s each on 16 vCPUs (AMD EPYC, Intel Xeon).", "RPBE single point on a slab in our DFT code, with a search for lower electronic states, 2 runs (67 to 74 atoms): 29 to 44 s each on 16 vCPUs (AMD EPYC, Intel Xeon).", "rev-vdW-DF2 force constants of an adsorbate by finite differences in our DFT code, 2 runs (74 atoms): 196 to 369 s each on 16 vCPUs (AMD EPYC, Intel Xeon)."]}